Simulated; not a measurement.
{"material": "amorphous Ge₃₃As₂₃Se₄₄", "family": "selector and phase-change alloys", "design": {"base": "Se", "second": "As", "second_percent": 23, "third": "Ge", "third_percent": 33, "fourth": null, "fourth_percent": 0}, "nominal_atomic_percent": {"As": 23.0, "Ge": 33.0, "Se": 44.0}, "method": "One cell of this glass, which learned potentials quenched from the melt and DFT then relaxed. One cell's values scatter about the glass's. The melts were cooled under a load, which was chosen to bring six trial glasses near their measured densities. So fast a quench leaves more disorder than a real glass has, and the composition may really crystallise or unmix. VASP then calculated the cells in r²SCAN+rVV10 at one k-point, without spin. A cell counts as relaxed if no force is over 0.15 eV/Å. A learned potential proposes how the ions follow a strain or a field, and directions in which it slides are pinned. That can leave one cell's modulus a fifth too high. The moduli are Voigt's averages, an upper bound. Neighbours are counted within 0.4 Å of the sum of their covalent radii but not across four-membered rings, and their means are over the atoms. The mean bond length averages each kind of bond's median. The formation energy is from the elements' crystals and molecules, whose runs had their own cutoff and k-meshes, with no correction. The electrons' responses are plain r²SCAN's. The spectrum is of independent electrons on a finer mesh, with the empty bands raised by HSE06's shift. Tauc's line is fitted where α is 100,000 to 400,000 per cm. The index is at 1550 nm, from that spectrum alone. The index leaves out the defects' absorption, below the Tauc gap or under 0.25 eV in r²SCAN. A nearly gapless cell's index can be a fifth from the others'.", "check_against_measurements": {"summary": "Against measurements on chalcogenide films and glasses, this method's mean error, and its root-mean-square error in a change, were: density 3% low and 4% (32 cases, and 1 with no value); Young's modulus 14% low and 20% (32 cases); index 7% high and 11% (18 cases); dielectric constant κ 4% high and 24% (8 cases, and 2 with no value); Tauc gap 22% low and 29% (27 cases). Over amorphous materials of all sorts, they were 1% high and 2% for 50 bond lengths, and 1% high and 13% for 53 coordination numbers. Between like materials the Tauc gap did no better than predicting no change. There were too few cases to judge dielectric constant κ. No formation energy or thermal conductivity was compared.", "properties": {"density": {"bar": "met", "least_change_taken_as_resolved": "10%"}, "Young's modulus": {"bar": "missed, with an error in a change of 20%, against a bar of 13% and 44% for predicting no change", "least_change_taken_as_resolved": "22%"}, "refractive index": {"bar": "missed, with an error in a change of 11%, against a bar of 3.5% and 22% for predicting no change", "least_change_taken_as_resolved": "13%"}, "mean bond length": {"bar": "missed, with an error in a change of 2.7% among films, against a bar of 2% and 22% for predicting no change", "least_change_taken_as_resolved": "4%"}, "mean coordination number": {"bar": "missed, with an error in a change of 13% (15% among films), against a bar of 10% and 69% for predicting no change", "least_change_taken_as_resolved": "17%"}}, "failed": {"Tauc gap, between like materials": "an error in a change of 29%, against a bar of 9% and 24% for predicting no change"}}, "atoms_in_the_cell": {"As": 24, "Ge": 34, "Se": 45}, "density_g_per_cm3": 4.598, "youngs_modulus_gpa": 23.604, "mean_coordination": 2.893, "mean_bond_length_angstrom": 2.434, "formation_energy_ev_per_atom": -0.084, "static_dielectric_constant": 13.429, "refractive_index": 3.143, "tauc_gap_ev": 1.122, "bulk_modulus_gpa": 18.821, "shear_modulus_gpa": 9.142, "electronic_dielectric_constant": 9.113, "hse06_gap_between_levels_at_gamma_ev": 1.183, "failures": [], "structure_from_the_learned_potential": {"cubic_cell_side_angstrom": 14.152, "positions_angstrom": {"As": [[3.651, 10.444, 13.054], [10.507, 8.027, 14.066], [3.497, 8.798, 0.748], [10.848, 12.451, 10.764], [7.563, 14.048, 1.713], [3.353, 10.833, 7.002], [4.231, 1.264, 10.505], [4.722, 11.958, 3.941], [7.116, 9.297, 6.24], [7.098, 3.553, 0.823], [2.732, 13.404, 3.538], [4.958, 13.104, 10.072], [12.083, 10.384, 10.416], [9.443, 2.448, 8.001], [6.167, 2.281, 13.094], [9.723, 1.162, 1.826], [0.646, 8.819, 12.275], [2.611, 2.325, 1.013], [2.526, 12.693, 1.184], [11.105, 13.429, 2.768], [5.219, 12.392, 6.386], [13.126, 11.84, 13.841], [2.653, 12.452, 10.888], [3.042, 10.238, 4.647]], "Ge": [[0.328, 7.597, 4.961], [4.997, 9.13, 7.584], [6.67, 12.71, 11.841], [2.601, 0.233, 12.434], [12.349, 6.477, 0.209], [9.531, 1.856, 4.116], [13.463, 6.486, 2.387], [0.504, 3.825, 4.894], [7.632, 0.345, 13.381], [10.479, 9.976, 1.372], [4.096, 8.865, 11.218], [13.621, 2.257, 8.146], [10.953, 3.351, 9.907], [5.253, 7.279, 14.141], [13.68, 6.133, 9.131], [10.688, 8.825, 11.711], [7.871, 8.011, 2.873], [0.251, 13.634, 0.743], [8.854, 5.954, 0.16], [5.108, 4.997, 0.861], [11.437, 13.896, 7.312], [8.584, 11.47, 10.644], [13.438, 6.684, 12.176], [3.928, 2.835, 2.992], [10.927, 12.824, 13.144], [10.864, 10.335, 8.234], [7.996, 4.472, 7.857], [6.325, 1.949, 2.592], [12.111, 2.918, 2.04], [6.256, 2.421, 9.68], [4.032, 0.369, 0.289], [2.911, 0.948, 8.446], [8.56, 7.497, 7.286], [1.807, 6.711, 7.697]], "Se": [[12.411, 11.631, 7.02], [8.415, 9.153, 11.257], [0.292, 0.835, 12.893], [8.674, 11.377, 8.225], [9.378, 9.795, 3.459], [3.33, 4.08, 13.701], [1.726, 3.019, 8.311], [0.244, 4.265, 2.341], [4.266, 6.918, 7.901], [11.055, 4.506, 0.069], [0.385, 4.922, 11.118], [5.574, 10.004, 9.749], [12.506, 1.369, 9.992], [1.453, 13.316, 8.977], [1.191, 11.801, 4.47], [5.86, 11.228, 13.538], [7.16, 8.579, 0.674], [7.219, 3.705, 11.442], [11.362, 6.67, 10.928], [5.236, 6.875, 11.813], [9.92, 0.844, 12.752], [13.527, 0.748, 6.375], [2.521, 2.405, 4.826], [7.915, 0.863, 8.962], [9.063, 6.007, 2.621], [9.244, 11.638, 0.197], [12.742, 10.592, 1.69], [11.224, 3.468, 4.31], [13.361, 0.298, 2.813], [8.112, 6.365, 9.344], [10.831, 8.207, 7.199], [12.369, 4.317, 7.878], [7.336, 2.433, 4.73], [8.55, 5.596, 5.864], [12.296, 6.804, 4.45], [1.916, 8.605, 10.231], [1.942, 5.874, 5.302], [0.945, 8.186, 2.755], [0.733, 8.858, 6.88], [10.135, 13.816, 4.993], [1.848, 7.41, 13.833], [6.091, 8.027, 4.462], [5.708, 3.777, 7.856], [4.437, 5.157, 3.098], [4.308, 0.489, 6.549]]}}, "structure_relaxed_by_dft": {"cubic_cell_side_angstrom": 14.136, "positions_angstrom": {"As": [[3.612, 10.398, 13.003], [10.413, 8.022, 14.014], [3.469, 8.783, 0.735], [10.826, 12.476, 10.793], [7.577, 14.009, 1.749], [3.272, 10.839, 6.959], [4.242, 1.296, 10.494], [4.718, 11.903, 3.941], [7.088, 9.312, 6.277], [7.105, 3.578, 0.826], [2.703, 13.349, 3.59], [5.008, 13.14, 10.023], [12.056, 10.419, 10.415], [9.42, 2.453, 7.915], [6.15, 2.333, 13.062], [9.643, 1.249, 1.789], [0.578, 8.844, 12.246], [2.622, 2.316, 0.965], [2.595, 12.71, 1.181], [11.156, 13.482, 2.634], [5.198, 12.36, 6.387], [13.089, 11.793, 13.936], [2.74, 12.426, 10.793], [3.05, 10.141, 4.617]], "Ge": [[0.339, 7.548, 4.948], [4.942, 9.162, 7.578], [6.632, 12.703, 11.859], [2.682, 0.164, 12.413], [12.257, 6.476, 0.219], [9.52, 1.796, 4.123], [13.397, 6.477, 2.386], [0.494, 3.786, 4.884], [7.573, 0.35, 13.402], [10.449, 9.917, 1.399], [4.074, 8.798, 11.181], [13.637, 2.301, 8.142], [10.918, 3.354, 9.852], [5.271, 7.295, 14.132], [13.652, 6.21, 9.083], [10.651, 8.841, 11.68], [7.819, 7.947, 2.915], [0.324, 13.618, 0.756], [8.772, 5.845, 0.139], [5.119, 5.027, 0.878], [11.521, 13.864, 7.306], [8.556, 11.503, 10.633], [13.362, 6.671, 12.164], [3.929, 2.815, 2.973], [10.877, 12.788, 13.198], [10.861, 10.374, 8.221], [7.999, 4.474, 7.836], [6.336, 1.936, 2.605], [12.138, 2.877, 2.027], [6.298, 2.448, 9.665], [4.12, 0.389, 0.278], [2.932, 1.001, 8.414], [8.536, 7.528, 7.343], [1.793, 6.699, 7.727]], "Se": [[12.473, 11.599, 7.006], [8.38, 9.179, 11.213], [0.329, 0.692, 12.797], [8.67, 11.412, 8.199], [9.366, 9.701, 3.497], [3.328, 4.15, 13.688], [1.761, 3.091, 8.316], [0.216, 4.261, 2.323], [4.253, 6.939, 7.936], [10.971, 4.477, 0.058], [0.375, 4.956, 11.058], [5.537, 10.009, 9.737], [12.514, 1.373, 9.963], [1.463, 13.361, 8.938], [1.152, 11.67, 4.351], [5.826, 11.166, 13.515], [7.06, 8.688, 0.794], [7.371, 3.656, 11.423], [11.308, 6.673, 10.886], [5.258, 6.833, 11.805], [9.869, 0.833, 12.761], [13.607, 0.762, 6.385], [2.509, 2.355, 4.793], [7.878, 0.844, 8.889], [9.034, 5.96, 2.599], [9.187, 11.588, 0.249], [12.649, 10.652, 1.861], [11.22, 3.405, 4.304], [13.407, 0.351, 2.826], [8.154, 6.319, 9.382], [10.807, 8.249, 7.2], [12.367, 4.338, 7.815], [7.315, 2.348, 4.774], [8.579, 5.645, 5.873], [12.265, 6.792, 4.462], [1.881, 8.588, 10.192], [1.951, 5.825, 5.338], [0.935, 8.14, 2.739], [0.756, 8.849, 6.844], [10.246, 13.735, 4.921], [1.806, 7.417, 13.742], [6.073, 7.949, 4.55], [5.692, 3.854, 7.893], [4.405, 5.145, 3.106], [4.434, 0.514, 6.612]]}}, "run_times": ["melt and quench on a learned NEP in LAMMPS, and an anneal on PET-MAD-S 1.6, 6 runs (97 to 103 atoms): 1,132 to 1,187 s each on 4 vCPUs (AMD EPYC).", "r²SCAN+rVV10 relaxation in VASP, 6 runs (97 to 103 atoms): 384 to 1,350 s each on 16 vCPUs (AMD EPYC).", "r²SCAN response to a field in VASP, 4 runs (97 to 103 atoms): 1,810 to 2,389 s each on 16 vCPUs (AMD EPYC).", "r²SCAN+rVV10 force constants in VASP, 4 runs (97 to 103 atoms): 496 to 1,154 s each on 16 vCPUs (AMD EPYC, Intel Xeon).", "r²SCAN+rVV10 elastic constants in VASP, 6 runs (97 to 103 atoms): 771 to 1,140 s each on 16 vCPUs (AMD EPYC, Intel Xeon).", "HSE06 levels in VASP, 4 runs (97 to 103 atoms): 113 to 344 s each on 16 vCPUs (AMD EPYC, Intel Xeon).", "r²SCAN optical spectrum in VASP, 4 runs (97 to 103 atoms): 422 to 561 s each on 16 vCPUs (AMD EPYC, Intel Xeon)."]}